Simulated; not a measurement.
{"formula": "Cs2SiH5F", "space_group": "I4mm", "property": "electric field gradients and quadrupole couplings", "method": {"name": "r²SCAN", "program": "dft", "known_error": "In our tests on 74 crystals, 83 quadrupole couplings of various elements lay typically 10% from the measured ones, and within 25% four times in five, though small ones can be far off."}, "notes": ["The gradients are for atoms at rest. Vzz is the tensor's principal value of largest size. A coupling is the size of eQVzz/h, for the isotope's tabulated quadrupole moment Q (Stone, IAEA, INDC(NDS)-0833, 2021). A site's number counts its element's sites in the structure's order.", "Our tests had no ²H.", "The remaining notes are on the crystal's structure and ground state.", "The gap in r²SCAN is typically 20 to 30% too narrow, by our tests."], "structure": {"cell": {"a": 6.086, "c": 8.633}, "sites": [["Cs", "4b", 0, 0.5, 0], ["Si", "2a", 0, 0, 0.2408], ["H", "2a", 0, 0, 0.0573], ["H", "8c", 0.1847, 0.1847, 0.243], ["F", "2a", 0, 0, 0.4472]], "relaxed_in": "r²SCAN", "starting_structure": "a calculated one from the Alexandria database"}, "values": {"sites": {"Cs": {"Vzz_1e21_V_per_m2": -5.11, "asymmetry": 0.47, "Vzz_axis": "at right angles to c (towards a neighbouring F)", "isotope": "133Cs", "quadrupole_coupling_size_MHz": 0.424, "highest_NQR_line_MHz": 0.089}, "Si": {"Vzz_1e21_V_per_m2": 3.27, "asymmetry": 0.0}, "H1": {"Vzz_1e21_V_per_m2": 0.95, "asymmetry": 0.0, "isotope": "2H", "quadrupole_coupling_size_MHz": 0.066, "highest_NQR_line_MHz": 0.049}, "H2": {"Vzz_1e21_V_per_m2": 0.9, "asymmetry": 0.0, "isotope": "2H", "quadrupole_coupling_size_MHz": 0.062, "highest_NQR_line_MHz": 0.047}, "F": {"Vzz_1e21_V_per_m2": 8.96, "asymmetry": 0.0}}}, "ground_state": {"method": "r²SCAN", "program": "dft", "energy_above_hull_meV_per_atom": 0, "magnetic_order": "none"}, "run_times": {"this_property": ["r²SCAN single point with electric field gradients (9 atoms, 6×6×6 k-mesh): 8 s on 4 vCPUs (Intel Xeon)."]}}